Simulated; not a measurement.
{"formula": "Rh4InGa3", "space_group": "I4/mmm", "property": "optical response and colour of a metal", "method": {"name": "r²SCAN", "program": "dft", "known_error": "In our tests on 21 metals, its reflectance near 633 nm missed the measured one by 4 percentage points in the median, but by 19 to 28 in copper, TiN and AuAl₂, and in an earlier test by 38 in VN."}, "notes": ["The spectrum is that of independent particles, without local fields or spin–orbit coupling. The free electrons' damping isn't calculated, but taken as 0.1 eV. The transitions between bands are smeared by 0.1 eV, and their lifetimes, which would smooth peaks and dips, are left out.", "A reflectance is a flat surface's at normal incidence, and the colour is that of its mirror reflection in daylight. They and ε are means over polarisations. The film is free-standing and has that mean ε, and the sunlight is AM1.5G. The sphere is far smaller than the wavelength, and a value for a range is a mean over photon energy.", "The lowest plasmon is taken as the first energy at which ε₁ rises through zero with an ε₂ under 2, or under 5 if that zero is sharp. The strongest peak of energy loss can lie far higher. Over 8 eV ε₁ often grazes zero, so the plasmon can be many eV wide, and another zero could have counted. Its energy hasn't been tested against measurement."], "values": {"unscreened_plasma_energy_of_free_electrons_eV": 5.22, "least_unscreened_plasma_energy_over_polarisations_eV": 4.82, "polarisation_of_plasmon_and_onset": "along c", "lowest_plasmon_eV": 18.07, "interband_onset_eV": null, "reflectance_percent": {"450 nm": 48, "550 nm": 46, "633 nm": 47, "650 nm": 48}, "permittivity_at_633_nm": {"ε1": 3.2, "ε2": 14}, "interband_ε2": {"0.5 eV": 17, "0.75 eV": 20, "1 eV": 20, "1.25 eV": 20, "1.5 eV": 17, "2 eV": 14, "3 eV": 12, "5 eV": 5.1}, "colour_CIELAB": {"L*": 74, "a*": 0, "b*": -2, "C*": 2}, "sunlight_absorbed_by_an_opaque_piece_percent": 46, "daylight_through_a_10_nm_film_percent": 29, "width_of_hyperbolic_range_eV": 0.0, "absorption_of_a_small_sphere_in_water_um2_per_um3": {"400 to 700 nm": 16, "700 to 1350 nm": 6.6}, "mean_interband_ε2_from_800_to_2500_nm": 19}, "structure": {"cell": {"a": 4.231, "c": 12.787}, "sites": [["Rh", "8g", 0, 0.5, 0.1322], ["In", "2a", 0, 0, 0], ["Ga", "2b", 0, 0, 0.5], ["Ga", "4e", 0, 0, 0.2506]], "relaxed_in": "r²SCAN", "starting_structure": "a calculated one from the Alexandria database"}, "ground_state": {"method": "r²SCAN", "program": "dft", "energy_above_hull_meV_per_atom": 45, "magnetic_order": "none"}, "notes_on_the_results": {"notes": ["The free electrons' plasma energy is 5.22 eV (4.8 across c and 5.9 along c). The plasmon is given for light polarised along c, where the crystal conducts best. That polarisation's ε₁ first rises through zero at 2.10 eV, but with an ε₂ of 11 that is too damped to count as a plasmon. The lowest zero that is sharp, or has little loss, is the plasmon at 18.07 eV.", "Up to 8 eV, the mean ε₂ of the transitions between bands has local peaks of 20 at 1.1 eV, 16 at 2.4 eV, 11 at 6.0 eV and 11 at 7.0 eV. For light polarised along c, the ε₂ of the transitions between bands is already over 1 at 0.3 eV, the lowest energy that is looked at, so no onset is given. A clear window, in which it stays under 1 just above the plasmon, is looked for only where the plasmon lies under 5 eV.", "At 633 nm, by axis, ε is 6.2 + 16i across c and −2.7 + 11i along c. Depending on the polarisation, it reflects 46% across c and 49% along c, a contrast of 4 points by the unrounded values.", "Between 0.5 and 5 eV, a small sphere of it in water absorbs with its most prominent peak at 4.25 eV, where its cross-section for each volume is 51 μm² per μm³ and ε is 0.67 + 6.1i for the polarisation that absorbs most. The sphere's plasmon needs ε₁ near −3.5 and a small ε₂.", "From 0.96 eV to 2.09 eV, ε₁ is negative for one polarisation and positive for another, and that is the widest of several such stretches. But to count as hyperbolic it has to be larger in size than ε₂ in both, and no such range is 0.05 eV wide. Within that stretch it comes nearest at 1.89 eV, where ε is 6.0 + 16i across c and −4.3 + 11i along c."]}, "run_times": {"this_property": ["r²SCAN single point with independent-particle optics (8 atoms, 512 k-points, 118 bands, k·p interpolation between the k-points): 99 s on 4 vCPUs (AMD EPYC)."]}}